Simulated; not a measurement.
{"material": "amorphous Ti₀.₈Nd₀.₂O₁.₉ on GaP", "family": "amorphous insulators on silicon, germanium and other cubic channels", "design": {"channel": "GaP", "host": "Ti", "guest": "Nd", "share": 0.2, "nitrogen": 0}, "what": "one cell of amorphous Ti₀.₈Nd₀.₂O₁.₉", "formula": "Nd8Ti32O76", "method": "Quenched from the melt with the learned potential PET-MAD, which also gave the vibrations, and relaxed with its cell in r²SCAN (our DFT code). The gap with vibrations is from one snapshot, so its difference from the gap at rest is noisy. A gap is at Γ. It passes over one filled level for every 20 anions, and up to as many empty ones that are spread over fewer than ten atoms. Our DFT code is version 0.2.0, and VASP is version 6.6.1, in our patched build r10. PET-MAD gives forces in two ways, as the gradient of its energy and by a quicker direct prediction, which needn't agree with it. This cell was quenched with the gradient, and the glasses in the method's own check against measurements with the direct forces. The optical permittivity is from r²SCAN in VASP.", "check_against_measurements": {"summary": "This method failed its check, against internal photoemission from one group on 12 channels and photoemission from seven groups on silicon. Between channels, a change in the insulator's conduction edge over the channel's valence edge was 0.68 eV off (root mean square), where 0.5 was allowed and predicting no change gives 0.70. A change of insulator was 0.69 eV off for electrons, against 0.64, and 0.87 for holes, against 0.92. Without silica, both were about twice as far off as predicting no change. Against internal photoemission, the conduction edges of insulators other than silica lay 0.5 eV too low on silicon, on average, and 0.5 eV too high on germanium. Barriers for holes were 0.7 eV too high on average, and Al₂O₃'s and HfO₂'s on silicon 0.9 to 2.3 eV too high. Nine of the alloy channels weren't compared, SiGe among them. The channel's gap, which the barrier for electrons subtracts, is unchecked, as are the density, the permittivity and the bonds.", "properties": {}}, "known_limit": "Where our DFT code holds a lanthanide's 4f shell in the core, it uses pslibrary's PAW files with an added f projector. That projector was set by agreement with VASP, so a repeat in VASP isn't wholly independent.", "caveats": ["The learned potential treated Nd as La. DFT has Nd with its 4f shell in the core, so the edges leave out any 4f levels.", "By our own rule, a cell is partly crystallised if its cations' strongest Bragg peak is over half a perfect crystal's. Glassy ones have 0.15 to 0.4 of it, and some lie between.", "The hybrid's gaps of these glasses can miss those of real films by about 2 eV either way. Silica's is 9.9 eV against a measured 8.9 (Afanas'ev and Stesmans, 2000)."], "quench_ps": 13.8, "partly_crystallised": false, "density_g_cm3": 3.983, "optical_permittivity_zz": 4.476, "gap_ev": {"r2scan": 3.415, "hse06": 4.627, "dielectric_dependent_pbe0": 5.137, "dielectric_dependent_pbe0_with_vibrations": 4.796}, "cations": {"Nd": {"anions_around": 7.75, "median_bond_angstrom": 2.48}, "Ti": {"anions_around": 5.281, "median_bond_angstrom": 1.908}}, "largest_force_left_ev_angstrom": 0.044, "structure_from_learned_potential": {"lattice_angstrom": [[11.887, 0.0, 0.0], [0.0, 11.887, 0.0], [0.0, 0.0, 11.887]], "sites_fractional": [["O", 0.9823, 0.7214, 0.3371], ["O", 0.5869, 0.7236, 0.5846], ["O", 0.9343, 0.7413, 0.1189], ["O", 0.7885, 0.7827, 0.4689], ["O", 0.3248, 0.2332, 0.6099], ["O", 0.6272, 0.7276, 0.8322], ["O", 0.9022, 0.4779, 0.0027], ["Ti", 0.5344, 0.4902, 0.9889], ["O", 0.0438, 0.9376, 0.1142], ["O", 0.6514, 0.4792, 0.6327], ["O", 0.3608, 0.7125, 0.7], ["O", 0.3704, 0.4599, 0.0209], ["O", 0.9449, 0.1473, 0.6583], ["O", 0.1312, 0.5568, 0.3115], ["Ti", 0.7332, 0.7558, 0.6082], ["O", 0.0513, 0.8924, 0.4733], ["Ti", 0.9988, 0.419, 0.9004], ["Ti", 0.9785, 0.2763, 0.5424], ["O", 0.4978, 0.6391, 0.0387], ["O", 0.2215, 0.8047, 0.1748], ["O", 0.026, 0.3776, 0.432], ["Ti", 0.3805, 0.0108, 0.4656], ["Ti", 0.3349, 0.8955, 0.2387], ["Ti", 0.059, 0.8781, 0.8238], ["Ti", 0.5596, 0.116, 0.3214], ["O", 0.5245, 0.0992, 0.0474], ["Ti", 0.6674, 0.0007, 0.0845], ["O", 0.7077, 0.146, 0.9873], ["O", 0.0307, 0.1516, 0.4564], ["Nd", 0.4685, 0.568, 0.5516], ["Ti", 0.2665, 0.4853, 0.915], ["Ti", 0.5414, 0.4183, 0.298], ["O", 0.8251, 0.2471, 0.4885], ["O", 0.6931, 0.5165, 0.9913], ["O", 0.4191, 0.7676, 0.2613], ["O", 0.7708, 0.3147, 0.1374], ["Nd", 0.3187, 0.6177, 0.157], ["O", 0.6806, 0.1079, 0.2063], ["O", 0.012, 0.0374, 0.8966], ["O", 0.5195, 0.4935, 0.8393], ["Ti", 0.0109, 0.0272, 0.5482], ["O", 0.1444, 0.7666, 0.7456], ["Nd", 0.7326, 0.097, 0.6164], ["O", 0.5916, 0.5977, 0.3945], ["O", 0.8641, 0.9168, 0.2805], ["Nd", 0.8258, 0.653, 0.8936], ["O", 0.2483, 0.0297, 0.5578], ["O", 0.8108, 0.5405, 0.4868], ["O", 0.0591, 0.9673, 0.689], ["Ti", 0.429, 0.9831, 0.9812], ["Ti", 0.4678, 0.2678, 0.5388], ["Ti", 0.1017, 0.7997, 0.0791], ["Nd", 0.5124, 0.8792, 0.7107], ["O", 0.6517, 0.8911, 0.1911], ["O", 0.4423, 0.163, 0.4232], ["O", 0.5804, 0.9176, 0.979], ["O", 0.8788, 0.3926, 0.623], ["Ti", 0.7423, 0.387, 0.5271], ["O", 0.1635, 0.8418, 0.9423], ["O", 0.8758, 0.5274, 0.2296], ["Ti", 0.7357, 0.5622, 0.3466], ["Ti", 0.2868, 0.7604, 0.8252], ["O", 0.8712, 0.9983, 0.496], ["O", 0.0417, 0.5865, 0.5531], ["O", 0.2713, 0.6382, 0.9182], ["O", 0.3438, 0.9759, 0.1039], ["Ti", 0.7807, 0.4626, 0.1127], ["Nd", 0.8551, 0.1257, 0.3184], ["O", 0.252, 0.4701, 0.5255], ["O", 0.0998, 0.3183, 0.6372], ["O", 0.9392, 0.1404, 0.1438], ["O", 0.9933, 0.2704, 0.862], ["O", 0.4407, 0.3957, 0.653], ["Ti", 0.1165, 0.496, 0.4493], ["O", 0.4556, 0.063, 0.6196], ["Nd", 0.2115, 0.8313, 0.574], ["O", 0.2629, 0.4242, 0.777], ["Ti", 0.3148, 0.0736, 0.6971], ["O", 0.4749, 0.9851, 0.3129], ["O", 0.5503, 0.2673, 0.2482], ["Ti", 0.7942, 0.803, 0.1596], ["O", 0.9395, 0.8094, 0.8669], ["O", 0.4243, 0.0765, 0.8557], ["O", 0.7161, 0.7431, 0.0368], ["O", 0.713, 0.8945, 0.6539], ["O", 0.4269, 0.8728, 0.5118], ["Ti", 0.9155, 0.8448, 0.4015], ["O", 0.6971, 0.4001, 0.3841], ["O", 0.1939, 0.1461, 0.7743], ["Ti", 0.949, 0.0318, 0.0474], ["O", 0.6557, 0.4979, 0.2088], ["Ti", 0.2454, 0.3612, 0.642], ["O", 0.132, 0.4407, 0.9684], ["O", 0.6386, 0.0466, 0.7829], ["O", 0.6618, 0.0806, 0.4225], ["O", 0.5589, 0.3398, 0.0309], ["O", 0.1097, 0.6386, 0.1096], ["Ti", 0.5703, 0.3939, 0.732], ["Ti", 0.5837, 0.1387, 0.8824], ["Ti", 0.6399, 0.2386, 0.1043], ["Ti", 0.0043, 0.6208, 0.2249], ["O", 0.4205, 0.4876, 0.2542], ["Nd", 0.5858, 0.808, 0.3613], ["O", 0.8311, 0.6611, 0.6884], ["O", 0.2704, 0.945, 0.3668], ["O", 0.8133, 0.9503, 0.0574], ["O", 0.4781, 0.3874, 0.4447], ["O", 0.6183, 0.2717, 0.5862], ["O", 0.6079, 0.2703, 0.8109], ["Ti", 0.5728, 0.7559, 0.9653], ["Ti", 0.0442, 0.1463, 0.7872], ["O", 0.4149, 0.8301, 0.9069], ["O", 0.3036, 0.9246, 0.7377], ["Ti", 0.9181, 0.5437, 0.632], ["O", 0.9665, 0.5197, 0.7856], ["O", 0.744, 0.7059, 0.2694]]}, "structure_after_r2scan": {"lattice_angstrom": [[11.519, -0.151, -0.017], [-0.151, 11.888, 0.058], [-0.017, 0.058, 11.88]], "sites_fractional": [["O", 0.9783, 0.7178, 0.3484], ["O", 0.5775, 0.7293, 0.5838], ["O", 0.9361, 0.7413, 0.1342], ["O", 0.7792, 0.7852, 0.4688], ["O", 0.3125, 0.23, 0.6001], ["O", 0.6366, 0.7336, 0.8244], ["O", 0.8949, 0.4798, 0.9991], ["Ti", 0.5292, 0.4958, 0.989], ["O", 0.0561, 0.928, 0.1124], ["O", 0.6531, 0.4796, 0.6355], ["O", 0.3572, 0.7105, 0.6947], ["O", 0.3614, 0.4655, 0.0238], ["O", 0.9494, 0.1524, 0.6506], ["O", 0.1469, 0.5723, 0.3158], ["Ti", 0.7292, 0.7591, 0.6115], ["O", 0.0532, 0.8842, 0.489], ["Ti", 0.9844, 0.4121, 0.8956], ["Ti", 0.9858, 0.2805, 0.5316], ["O", 0.4928, 0.6467, 0.0324], ["O", 0.218, 0.7932, 0.1619], ["O", 0.0327, 0.3859, 0.4214], ["Ti", 0.3647, 0.0095, 0.4542], ["Ti", 0.3257, 0.8831, 0.2328], ["Ti", 0.0673, 0.8787, 0.8318], ["Ti", 0.5588, 0.1106, 0.3217], ["O", 0.523, 0.1027, 0.0442], ["Ti", 0.6719, 0.0062, 0.0861], ["O", 0.7145, 0.145, 0.9909], ["O", 0.0418, 0.1563, 0.4539], ["Nd", 0.4716, 0.5592, 0.5608], ["Ti", 0.257, 0.489, 0.915], ["Ti", 0.5308, 0.413, 0.3014], ["O", 0.8289, 0.2477, 0.4782], ["O", 0.6894, 0.5279, 0.9916], ["O", 0.4125, 0.759, 0.2647], ["O", 0.769, 0.3166, 0.1361], ["Nd", 0.3102, 0.6133, 0.1595], ["O", 0.6829, 0.1099, 0.209], ["O", 0.0123, 0.0341, 0.9034], ["O", 0.5168, 0.4924, 0.8379], ["Ti", 0.0293, 0.0291, 0.55], ["O", 0.138, 0.7695, 0.7441], ["Nd", 0.7449, 0.0962, 0.6097], ["O", 0.5825, 0.5957, 0.4], ["O", 0.8708, 0.917, 0.2828], ["Nd", 0.8271, 0.6483, 0.8902], ["O", 0.2322, 0.0258, 0.5541], ["O", 0.8121, 0.5466, 0.4891], ["O", 0.0464, 0.9756, 0.7014], ["Ti", 0.4278, 0.9826, 0.9761], ["Ti", 0.4666, 0.2518, 0.544], ["Ti", 0.0888, 0.7882, 0.0597], ["Nd", 0.5119, 0.8851, 0.7036], ["O", 0.6515, 0.8924, 0.1957], ["O", 0.4341, 0.1571, 0.4179], ["O", 0.5825, 0.9213, 0.9817], ["O", 0.8801, 0.3926, 0.6164], ["Ti", 0.7416, 0.3805, 0.5274], ["O", 0.1846, 0.86, 0.9338], ["O", 0.8732, 0.5279, 0.2331], ["Ti", 0.7308, 0.5629, 0.3504], ["Ti", 0.2867, 0.7604, 0.8223], ["O", 0.8819, 0.0003, 0.492], ["O", 0.0509, 0.591, 0.5538], ["O", 0.2596, 0.6432, 0.9201], ["O", 0.3461, 0.9672, 0.101], ["Ti", 0.7754, 0.4648, 0.1155], ["Nd", 0.8607, 0.1173, 0.323], ["O", 0.2691, 0.4828, 0.5284], ["O", 0.1027, 0.336, 0.6302], ["O", 0.9574, 0.1375, 0.1553], ["O", 0.9765, 0.2635, 0.8569], ["O", 0.4416, 0.3794, 0.659], ["Ti", 0.1279, 0.5029, 0.45], ["O", 0.4552, 0.0765, 0.6172], ["Nd", 0.2199, 0.8209, 0.573], ["O", 0.267, 0.435, 0.7757], ["Ti", 0.3118, 0.0765, 0.695], ["O", 0.4703, 0.9797, 0.312], ["O", 0.5445, 0.2621, 0.2473], ["Ti", 0.7891, 0.8064, 0.1642], ["O", 0.9733, 0.7883, 0.9164], ["O", 0.4249, 0.0788, 0.8501], ["O", 0.7221, 0.7485, 0.0324], ["O", 0.7144, 0.9003, 0.6482], ["O", 0.4199, 0.8785, 0.5135], ["Ti", 0.9165, 0.8445, 0.4078], ["O", 0.6971, 0.4033, 0.3831], ["O", 0.1922, 0.1514, 0.7731], ["Ti", 0.9618, 0.0309, 0.0574], ["O", 0.6458, 0.4979, 0.2092], ["Ti", 0.2539, 0.3681, 0.6417], ["O", 0.1222, 0.4304, 0.9643], ["O", 0.6447, 0.0487, 0.777], ["O", 0.6619, 0.0757, 0.4256], ["O", 0.5536, 0.3449, 0.0328], ["O", 0.103, 0.6292, 0.1044], ["Ti", 0.5752, 0.391, 0.7382], ["Ti", 0.5931, 0.1375, 0.8797], ["Ti", 0.6308, 0.2402, 0.1053], ["Ti", 0.0039, 0.6248, 0.2302], ["O", 0.4064, 0.4793, 0.2604], ["Nd", 0.5794, 0.8044, 0.3646], ["O", 0.8389, 0.6706, 0.6884], ["O", 0.2575, 0.9348, 0.3611], ["O", 0.8186, 0.9525, 0.0615], ["O", 0.4791, 0.3752, 0.4507], ["O", 0.6273, 0.2668, 0.5912], ["O", 0.6263, 0.2744, 0.8194], ["Ti", 0.5773, 0.76, 0.958], ["Ti", 0.0379, 0.1404, 0.7884], ["O", 0.423, 0.8333, 0.8923], ["O", 0.303, 0.925, 0.7287], ["Ti", 0.9175, 0.5482, 0.6256], ["O", 0.9582, 0.5164, 0.7832], ["O", 0.7349, 0.7053, 0.27]]}, "run_times": ["r²SCAN and HSE06 on the channel's crystal in our DFT code (8 atoms): 15 s on 16 vCPUs (AMD EPYC).", "melt and quench of the insulator on the channel with PET-MAD, 10 runs (216 atoms): 492 to 1,669 s each on 16 vCPUs (AMD EPYC, Intel Xeon).", "r²SCAN relaxation of the stack in our DFT code, 10 runs (216 atoms): 190 to 323 s each on 16 vCPUs (AMD EPYC, Intel Xeon).", "melt, quench and vibrations of the glass with PET-MAD, on its energy's gradient, 6 runs (116 atoms): 3,270 to 3,485 s each on 4 vCPUs (AMD EPYC).", "r²SCAN relaxation of the glass in our DFT code, 6 runs (116 atoms): 175 to 533 s each on 16 vCPUs (AMD EPYC).", "levels of the glass in our DFT code, once with HSE06 and twice with dielectric-dependent PBE0, 6 runs (116 atoms): 353 to 684 s each on 16 vCPUs (AMD EPYC, Intel Xeon)."]}